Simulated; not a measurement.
{"formula": "FeTe2", "space_group": "Pnnm", "property": "an insulator's gap by self-consistent GW, with excitons in the screening", "method": {"name": "QSGW with the vertex, starting from the crystal as relaxed in r²SCAN", "program": "VASP 6.6.1; our DFT code", "as_run": ["QSGW with the vertex, by VASP on top of our DFT code's G₀W₀, on the structure that r²SCAN relaxed in our DFT code, without spin–orbit coupling or phonons. Starting from HSE06, the levels and orbitals are iterated in both G and the screening, first plainly and then with the attraction between electrons and holes in the screening."], "by_quantity": ["band gap, least direct gap: QSGW with the vertex"], "in_general": "Quasiparticle self-consistent GW, with a vertex that adds the attraction between electrons and holes to its screening, and so removes most of plain QSGW's excess. A like method missed measured gaps by 0.3 eV on average over 101 crystals (Großmann and colleagues, 2025). Spin–orbit coupling and phonons, which both narrow gaps, are left out. Our DFT code calculates the first step and VASP the further cycles. Our own scripts extrapolate the first step in plane waves and k-points, add the cycles' change, corrected for their coarse mesh, and interpolate onto denser bands."}, "notes": ["QSGW with the vertex, by VASP on top of our DFT code's G₀W₀, on the structure that r²SCAN relaxed in our DFT code, without spin–orbit coupling or phonons. Starting from HSE06, the levels and orbitals are iterated in both G and the screening, first plainly and then with the attraction between electrons and holes in the screening.", "The attraction between electrons and holes makes the electrons screen more strongly, and that is what narrows the gap."], "values": {"band_gap_by_QSGW_with_the_vertex_in_eV": 0.68, "least_direct_gap_by_QSGW_with_the_vertex_in_eV": 1.09}, "structure": {"cell": {"a": 5.246, "b": 6.246, "c": 3.88}, "sites": [["Fe", "2a", 0, 0, 0], ["Te", "4g", 0.2241, 0.363, 0]], "relaxed_in": "r²SCAN", "starting_structure": "a calculated one from the Materials Project"}, "notes_on_the_results": {"notes": ["Band gap by QSGW with the vertex: 0.68 eV, indirect, from a point near k = (0.28, 0, 0) to the zone-boundary point k = (0, 0.5, 0.5). The least direct gap is 1.09 eV, at a point near k = (0, 0.25, 0). Here k is in the reciprocal axes of the conventional cell.", "Between the two edge states HSE06 gives a gap of 1.13 eV, one step of GW from it gives 1.46, QSGW gives 0.78 and QSGW with the vertex gives 0.68.", "If the gap lies between d levels of Fe, it is among the least sure in GW, and two starts can differ by over 0.5 eV. Spin–orbit coupling narrows r²SCAN's gap by 0.03 eV, which isn't included."], "on_the_method": {"caveats": ["The vertex's step is from 16 k-points, with 20 filled bands and 31 empty ones. The numerical error is about ±0.23 eV, its largest part from the wide broadening with which the cycles were run."], "uncertainty_of_the_calculation": {"band gap": "0.23 eV"}}}, "run_times": {"this_calculation": ["Our DFT code, G₀W₀@HSE06 quasiparticle energies with their ground state, 5 runs (6 atoms): from 14 s (4 k-points, 660 bands, 165 eV screening cutoff) to 68 s (128 k-points, 337 bands, 100 eV screening cutoff) on 16 vCPUs, summing to 2.5 min.", "Our DFT code, G₀W₀@HSE06 quasiparticle energies with their ground state (6 atoms, 4 k-points, 337 bands, 100 eV screening cutoff): 14 s on 4 vCPUs (Intel Xeon).", "Our DFT code, r²SCAN single point with band energies, 2 runs (6 atoms, 200 k-points): 7 s (bands at 34 k-points) and 8 s (bands at 3 k-points) on 4 vCPUs (Intel Xeon).", "Our DFT code, r²SCAN+SOC single point with band energies (6 atoms, 120 k-points, with a search for the band edges over many further k-points): 7 s on 16 vCPUs (Intel Xeon)."]}}